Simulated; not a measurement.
{"formula": "CrWMoO6", "space_group": "P-31c", "property": "magnetocrystalline anisotropy and orbital moments", "method": {"name": "r²SCAN with spin–orbit coupling, in the projected form, by second variation, without the spins' canting", "program": "dft", "known_error": "On insulators with first-row d³ or high-spin d⁵ ions in our tests, it missed the measured anisotropy by up to 0.35 meV per magnetic atom. On eight of those in the DFT code, second variation missed by up to 0.13 meV, which was half of that crystal's measured value, and gave the wrong sign for one with a tiny anisotropy. r²SCAN has no unique form for spins that can tilt. On 60 random magnets with small cells, in the DFT code but with older PAW data and coarser k-meshes, the spin–orbit part in its multicollinear form, which we trust less, differed from the projected form's by a median of 21%, and had the other sign for 6."}, "notes": ["With so heavy an element, second variation can be a third off a self-consistent result.", "With 4d and 5d ions we have set three insulators against measurements, whose sizes are uncertain by a factor of two or three. For SrRu₂O₆ and NaOsO₃ r²SCAN gave the measured easy axis, but a smaller size, by up to about five times, or fifteen with canting left out. For (NH₄)₂ReF₆, with rubidium standing in for its ammonium, it gave about twice the size that a powder's susceptibility suggests, and the other sign.", "The anisotropy is for 0 K, and includes the dipolar energy. We haven't tested the orbital moments against measurements.", "The remaining notes are on the crystal's structure and ground state.", "The gap in r²SCAN+U may be too narrow, but a U on Mo or W can also open a gap in a crystal that is really a metal.", "r²SCAN+U can choose the wrong magnetic order, or give one to a crystal that really has none."], "caution": "Some of these results are doubtful; see the notes after them.", "structure": {"cell": {"a": 5.044, "c": 9.071}, "sites": [["Cr", "2c", "1/3", "2/3", 0.25], ["W", "2d", "2/3", "1/3", 0.25], ["Mo", "2b", 0, 0, 0], ["O", "12i", 0.0099, 0.3532, 0.6341]], "relaxed_in": "r²SCAN+U (U = 1 eV on Cr, 3 eV on W and 2.7 eV on Mo)", "starting_structure": "a calculated one from the Alexandria database"}, "values": {"anisotropy_constant_MJ_per_m3": -0.59, "anisotropy_energy_meV_per_magnetic_atom": -0.19, "easy_plane_at_right_angles_to": "c", "direction_is_clear_of_the_known_error": false, "field_that_turns_it_out_of_the_plane_T": 2.1, "spin_magnetisation_T": 0.7, "orbital_moments_μB": {"spins along c": {"Cr": -0.016, "W": -0.032, "Mo": -0.076}, "spins along [1 −1 0]": {"Cr": -0.023, "W": -0.032, "Mo": -0.072}}}, "ground_state": {"method": "r²SCAN+U", "program": "dft", "energy_above_hull_meV_per_atom": null, "magnetic_order": "ferromagnetic"}, "notes_on_the_results": {"notes": ["Spin–orbit coupling is added to the collinear state by second variation. In r²SCAN the spin moments within atomic spheres are Cr 2.43, W 0.14, Mo 1.71 μB. This calculation leaves out the U, so its moments and gap differ from the ground state's. The magnetic atoms are taken to be those of Cr and Mo. Without spin–orbit coupling, and on a rough k-mesh, the gap is about 0.9 eV.", "The spins come out lying in the plane at right angles to c. Along c they cost 0.185 meV per magnetic atom more, so K = −0.59 MJ/m³, to within about 0.01 from the k-points and their smearing. In our tests on insulators semilocal functionals have missed by as much as this K, so which direction is easiest is in some doubt.", "In meV per magnetic atom, the energy along [1 −1 0] less that along c is made of −0.185 from spin–orbit coupling in second variation and +0.000 from the dipolar fields between the atoms (without a sample's shape). Half the change in each element's spin–orbit energy is Cr −0.057, W +0.024, Mo −0.157, O +0.000. That splits what two elements cause together equally between them, and would add up to the first part if second order were exact.", "Orbital moments are means over a site's atoms, projected on orthogonalised (Löwdin) atomic orbitals, in second variation, and positive where parallel to the atom's spin.", "As a magnet it has no easy axis, and so no magnetic hardness.", "The dipolar part is summed over the spin density of the run without spin–orbit coupling. It leaves out each atom's field on itself, taking an atom to be all the points that lie nearest to it. With touching spheres as the atoms, it would be +0.003 meV per magnetic atom, in place of +0.000.", "In its projected form, r²SCAN sees the spin density only along the direction that is being tested, so a tilt of the spins away from that direction has no exchange field. Symmetry lets the spins cant when they lie along some of these directions. The projected form leaves out the energy of that canting, which can exceed the whole anisotropy, and reverse its sign. Second variation in the multicollinear form, which includes canting but can also give an ion a false anisotropy, above all one of spin ½, comes out unstable, so the collinear order may be no minimum.", "The finest k-mesh has 600 points, with a smearing of 0.05 eV. The directions are compared by their free energies at that smearing. The PAW data and the cutoff, of 594 eV, are the defaults of the DFT code.", "The remaining notes are on the crystal's structure and ground state.", "The gap depends on the magnetic order: on the k-points of the final runs in r²SCAN+U, an order with opposed spins at +6.1 meV per Cr or Mo atom has a gap about 0.3 eV wider than the given order's.", "The energy above the hull isn't given."]}, "run_times": {"this_property": ["r²SCAN single point, 2 runs (18 atoms, spin-polarised): 17 s (75 k-points) and 19 s (48 k-points) on 4 vCPUs (Intel Xeon).", "NumPy and SciPy, dipolar sum over the spin density: 15 s on 4 vCPUs (Intel Xeon).", "r²SCAN single point with force-theorem magnetic anisotropy, continued from the converged state, 2 runs (18 atoms, 75 k-points, 600-point k-mesh for the non-self-consistent bands, spin-polarised): 2.7 to 3.5 min each on 4 vCPUs (Intel Xeon).", "Together these used 28 vCPU-minutes."]}}